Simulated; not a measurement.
{"formula": "Cu3PSe3S", "space_group": "Cm", "property": "band gap under pressure", "method": {"name": "r²SCAN, from cells of slightly less and more volume with the shape and atoms relaxed, at 0 K", "program": "dft", "known_error": "In our tests of r²SCAN on nine mostly stiff crystals without moments, the gap's dE/d ln V was on average 1.0 eV from the measured one and its dE/dP 7 meV per GPa, though a soft crystal's error per GPa can be many times that."}, "notes": ["The remaining notes are on the crystal's structure and ground state.", "r²SCAN puts Cu's and Ag's filled d levels too high, so such a compound's gap is typically 0.6 to 1.1 eV too narrow, and can close."], "structure": {"cell": {"a": 7.631, "b": 7.695, "c": 6.525, "beta": 125.22}, "sites": [["Cu", "2a", 0, 0, 0], ["Cu", "4b", 0.0212, 0.2647, 0.5258], ["P", "2a", 0.5214, 0, 0.0083], ["Se", "2a", 0.1549, 0, 0.7592], ["Se", "4b", 0.1386, 0.2603, 0.2569], ["S", "2a", 0.6314, 0, 0.7751]], "relaxed_in": "r²SCAN", "starting_structure": "a calculated one from the Open Quantum Materials Database"}, "values": {"gap_slope_with_pressure_meV_per_GPa": 20.1, "gap_slope_with_log_volume_eV": -1.53, "least_direct_gap_slope_with_log_volume_eV": -3.51, "hydrostatic_bulk_modulus_GPa": 76.0}, "ground_state": {"method": "r²SCAN", "program": "dft", "energy_above_hull_meV_per_atom": 11, "band_gap_eV": 0.43, "magnetic_order": "none"}, "notes_on_the_results": {"notes": ["With 2% less and more volume (steps of 0.02 in ln V), and the shape and atoms relaxed, the pressure changes by +1.59 and −1.44 GPa, which is a bulk modulus of 76.0 GPa. Each 1% of volume changes a by 0.35%, b by 0.33% and c by 0.32%, and the angles too.", "The r²SCAN gap changes by +32 meV when squeezed and by −29 meV when stretched, so dE/d ln V is −1.53 eV and dE/dP is 20.1 meV per GPa.", "The least direct gap changes by +72 meV when squeezed and by −68 meV when stretched, so its dE/d ln V is −3.51 eV and its dE/dP is 46.2 meV per GPa.", "The remaining notes are on the crystal's structure and ground state.", "The crystal lies 11 meV per atom above another structure of this formula, one from our own calculations in space group Pmn2_1."]}, "run_times": {"this_property": ["r²SCAN relaxation in a fixed cell, 9 runs (8 atoms, 245 k-points): from 11 s (1 step) to 45 s (3 steps) on 16 vCPUs, summing to 4.4 min.", "r²SCAN single point with band energies, 3 runs (8 atoms, 128 k-points, bands at 44 k-points): 14 to 15 s each on 4 vCPUs (AMD EPYC), summing to 44 s.", "Together these used 73 vCPU-minutes."]}}